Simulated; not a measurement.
{"formula": "FePt5P", "space_group": "P4/mmm", "property": "plasma frequency and Fermi velocity", "method": {"name": "r²SCAN", "program": "The DFT code and BoltzTraP2 26.3.1", "known_error": "In our tests on 28 metals, its plasma frequencies missed the measured ones by 13% in the median and were mostly too high, most of all in the magnets Fe and FeSn, at 1.7 and 2.6 times the measured."}, "notes": ["BoltzTraP2 interpolated the bands from 175 irreducible k-points. The sums over the Fermi surface are at 300 K, without spin–orbit coupling. The plasma frequency is Drude's, unscreened. All electrons are taken to have one mean free path λ, which isn't calculated. Correlations that make electrons heavier are left out.", "These are the figures of the magnetic order that is given, and can change much with that order.", "The remaining notes are on the crystal's structure and ground state.", "r²SCAN can give a metal moments that are too large, or that the real one lacks, and can choose the wrong order."], "structure": {"cell": {"a": 3.907, "c": 6.854}, "sites": [["Fe", "1a", 0, 0, 0], ["Pt", "1c", 0.5, 0.5, 0], ["Pt", "4i", 0, 0.5, 0.2879], ["P", "1d", 0.5, 0.5, 0.5]], "relaxed_in": "r²SCAN", "starting_structure": "a calculated one, made by putting other elements into a structure from the Materials Project or the Crystallography Open Database and relaxing it with the learned potential PET-OMat"}, "values": {"plasma_frequency_eV": 2.14, "rms_fermi_velocity_1e5_m_per_s": 3.11, "resistivity_times_mean_free_path_1e-16_ohm_m2": 39.8, "lowest_plasma_frequency_eV": 2.07, "highest_plasma_frequency_eV": 2.28, "resistivity_times_mean_free_path_along_best_axis_1e-16_ohm_m2": 38.7, "resistivity_times_mean_free_path_along_worst_axis_1e-16_ohm_m2": 40.4}, "ground_state": {"method": "r²SCAN", "program": "dft", "energy_above_hull_meV_per_atom": 0, "magnetic_order": "antiferromagnetic"}, "notes_on_the_results": {"notes": ["The plasma frequency is 2.07 eV in the ab plane and 2.28 along c, with a root mean square of 2.14. On their own k-mesh, these sums have 0.27 states per eV and atom at the Fermi level.", "The resistivity times λ is 40.4 × 10⁻¹⁶ Ω m² in the ab plane and 38.7 along c, with a harmonic mean of 39.8."]}, "run_times": {"this_property": ["r²SCAN single point with band energies, 3 runs (14 atoms, 480 k-points, spin-polarised): from 36 s (bands at 72 k-points) to 75 s (bands at 320 k-points) on 16 vCPUs (AMD EPYC), summing to 2.5 min.", "BoltzTraP2, band interpolation and Boltzmann transport, 2 runs (14 atoms, 18 bands): 10 s (72 irreducible k-points) and 12 s (175 irreducible k-points) on 4 vCPUs (AMD EPYC).", "Together these used 41 vCPU-minutes."]}}